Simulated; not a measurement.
{"formula": "ZnSeO3", "space_group": "Pnma", "property": "point defect", "of": {"defect": "Zn vacancy"}, "method": {"name": "r²SCAN supercell at one k-point, searched from several starting structures in PBEsol, corrected for its size, and set against HSE06's band edges", "program": "VASP 6.6.1, with our DFT code for the band edges and the permittivity, and pydefect 0.10.1 for the correction", "known_error": "This sort of defect wasn't checked systematically, but donors' levels deeper than 0.1 eV were 0.4 eV from measured ones on average, and anion vacancies' 0.6 eV, and localised holes were up to 0.8 eV too deep; formation energies were 0.5 eV off for Schottky and Frenkel pairs, nearly all in halides, and a like calculation of neutral oxygen vacancies was 0.8 eV off."}, "notes": ["Charges from +4 to −2 were calculated, in a supercell of 80 atoms whose images lie 10.1 Å apart. There, at one mean-value k-point, away from Γ, VASP relaxed 56 defect structures with PBEsol, and then, with r²SCAN, the best at each charge that the defect held. A relaxation stops, often at its first step in the second functional, once it is predicted to gain under 4 meV more in the first or 8 meV in the second, and that gain is counted. One that runs out of steps may have up to 50 meV left. The size correction (after Kumagai and Oba) uses a static permittivity of 10 to 21 by axis.", "Each charge's spin was chosen at a k-point that splits degenerate levels, and in PBEsol unless another came close there, so a higher one may be the true one. Only the nearest neighbours are listed, so longer bonds may be left out. HSE06 often makes so wide a gap too narrow, by a few tenths of an eV or, in the widest, by over 2 eV, so levels may lie further from one edge or both than is given, and one just inside the true gap may be missed. The edges' error also passes into the formation energies of charged states, and of those with a shallow or localised carrier.", "The remaining notes are on the crystal's structure and ground state.", "A real form can lie above another if it is made at high pressure or temperature. DFT can also misrank two forms, as r²SCAN puts rutile above anatase, and hcp Co above bcc.", "The gap in r²SCAN is typically 20 to 30% too narrow, by our tests."], "caution": "Some of these results are doubtful; see the notes after them.", "structure": {"cell": {"a": 5.929, "b": 7.661, "c": 5.046}, "sites": [["Zn", "4a", 0, 0, 0], ["Se", "4c", 0.0271, 0.25, 0.484], ["O", "4c", 0.0743, 0.25, 0.8203], ["O", "8d", 0.1878, 0.0777, 0.3679]], "relaxed_in": "r²SCAN", "starting_structure": "a calculated one from the Materials Project"}, "values": {"host_band_gap_eV": 5.18, "stable_charges": [2, -1, -2], "transition_levels": [{"charges": "+2/-1", "above_valence_band_eV": null, "below_conduction_band_eV": null}, {"charges": "-1/-2", "above_valence_band_eV": 1.39, "below_conduction_band_eV": 3.79, "kind": "hole localised at the defect"}], "formation_energy_with_fermi_level_at_valence_band_top_eV": {"+3": 2.62, "+2": 1.69, "+1": 3.05, "0": 3.56, "-1": 3.8, "-2": 5.18}, "formation_energy_with_fermi_level_in_mid_gap_eV": 0.01, "growth_for_these_energies": {"favours_the_defect": "most", "chemical_potentials_from_elements_at_0_K_eV": {"Zn": -2.25}, "in_equilibrium_with": ["O₂ gas at 1000 K and 1 bar", "solid Zn₂Se₃O₈ (structure by analogy)"]}, "opposite_growth": {"chemical_potentials_from_elements_at_0_K_eV": {"Zn": -2.04}, "in_equilibrium_with": ["elemental Se", "solid ZnO from the Materials Project"], "adds_to_formation_energy_eV": 0.22}, "unpaired_electrons": {"+2": 2, "-1": 1, "-2": 0}}, "ground_state": {"method": "r²SCAN", "program": "our DFT code", "energy_above_hull_meV_per_atom": 44, "magnetic_order": "none"}, "notes_on_the_results": {"notes": ["Aligned by the mean electrostatic potential, HSE06's valence-band top lies 0.59 eV below r²SCAN's, and its conduction-band bottom 0.41 eV above r²SCAN's, whose gap is 4.18 eV with the supercell's settings. Unless it is said below, a deep level stays put while those edges move, so its depth changes by that edge's shift.", "The level (+2/−1) isn't settled, since if the localised hole comes out too deep, it comes out too near the valence band. The crossing (+2/−2) doesn't depend on that, and lies 0.87 eV above the valence-band top. At the level (−1/−2) the hole is localised on and around one Se (one with 3 O neighbours). Its energy is taken from the orbital that it empties, in the distorted cell with that orbital filled, since r²SCAN would spread it out, and moves with the valence-band top from r²SCAN to HSE06. In our tests holes that spread this far over their neighbours came out 0.2 to 0.3 eV too deep in a cell of the usual size.", "At a charge of −2, its 6 nearest O (at first 2.06 to 2.25 Å away) move about 0.2 Å outwards. At a charge of +2, with two unpaired electrons and 92% of the atoms' spin on two O, one O atom nearby moves 2.0 Å, into the empty site, and then has 1 O at 1.22 Å. At a charge of −1 the defect has the localised hole. 29% of its orbital is on one Se, with 55% in all on three O nearby. The Se's 3 bonds to O, of 1.69 to 1.76 Å, shorten by between 0.03 and 0.07 Å.", "At a charge of 0 it or the atoms near it can rearrange, but the best such structure that was found misses being stable by 0.46 eV where it comes nearest: one O atom nearby moves 1.6 Å, and then has 1 O at 1.44 Å.", "The following capture's numbers are only for information, and aren't settled, since the carrier is loosely trapped, and in GaN such a one's emission came out 0.8 eV too low. At a charge of −1 the defect can capture an electron from the conduction-band bottom, which frees 3.79 eV. The atoms then move, by 3.0 amu^½ Å in mass-weighted distance, and give 1.02 eV to phonons, so the emission peaks at 2.77 eV. Of that relaxation, 0.33 eV is the correction for the cell's size, mostly for the ions' polarisation beyond it. The motion and its forces are only those within the cell. By the forces that set off that motion, the phonons' mean energy is 69 meV, and so the Huang–Rhys factor is 15. That makes the band 0.63 eV wide at half its height in the cold, and 0.67 eV at 300 K. The two states' parabolas cross 1.9 eV up, which is the classical barrier to capture without light. Any error in HSE06's gap passes into these energies.", "At a charge of 0 at least one starting structure didn't settle, or rearranged the whole cell, and is left out. At a charge of 0 or above, the vacancy's holes can bond the anions around it in many ways. So further starting structures brought those anions together, or moved one towards the empty site. The most promising new structures, if any, were also relaxed in r²SCAN, and count where it finds them clearly lower. A still lower one isn't ruled out.", "By this method a hole also traps itself in the perfect crystal, by 0.47 eV, so no more than the rest of its depth binds it to the defect.", "These numbers aren't settled, and are only for information. Counted from the valence-band top, the runs put the level (+2/−1) at 0.70 eV.", "O₂ is taken as no richer than at 1000 K and 1 bar, and all else is at 0 K. With the Fermi level less than 2.58 eV below the conduction-band bottom its energy is below zero, so it would form until it had pushed the Fermi level back.", "The remaining notes are on the crystal's structure and ground state.", "The crystal lies 44 meV per atom above another structure of this formula, a measured one (COD 9017370) in space group Pbca."]}, "run_times": {"this_property": ["Our DFT code, r²SCAN single point (20 atoms, 54 k-points): 9 s on 4 vCPUs (Intel Xeon 6975P-C).", "Our DFT code, HSE06 single point with band energies (20 atoms, 24 k-points, bands at 3 k-points): 77 s on 16 vCPUs (Intel Xeon).", "Our DFT code, r²SCAN single point with band energies (20 atoms, 96 k-points, bands at 4 k-points): 12 s on 4 vCPUs (Intel Xeon).", "Our DFT code, r²SCAN DFPT Γ-point phonons, permittivity and Born charges with their ground state (20 atoms, 54 k-points, further k-points of its own for the field's response): 56 s on 16 vCPUs (AMD EPYC).", "pydefect, finite-size charge corrections, 63 runs: 2 to 5 s each on 4 vCPUs, summing to 3.0 min.", "Its runs, timed or not, include those on the perfect crystal, and any on an element, but not those behind its hull of competing phases."]}}